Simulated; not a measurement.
{"formula": "Cu2HgGeSe3S", "space_group": "Cm", "property": "effective masses", "method": {"name": "HSE06 with spin–orbit coupling and without phonons, as the bare bands' conductivity masses, averaged over each edge's carriers at 300 K", "program": "dft"}, "notes": ["The remaining notes are on the crystal's structure and ground state.", "r²SCAN puts Cu's and Ag's filled d levels too high, so such a compound's gap is typically 0.6 to 1.1 eV too narrow, and can close."], "caution": "Some of these results are doubtful; see the notes after them.", "structure": {"cell": {"a": 8.075, "b": 8.102, "c": 6.767, "beta": 126.16}, "sites": [["Cu", "4b", 0, 0.2353, 0], ["Hg", "2a", 0.4936, 0, 0.4832], ["Ge", "2a", 0.9997, 0, 0.481], ["Se", "2a", 0.631, 0, 0.2065], ["Se", "4b", 0.1321, 0.2291, 0.7593], ["S", "2a", 0.0923, 0, 0.2219]], "relaxed_in": "r²SCAN", "starting_structure": "a calculated one from the Open Quantum Materials Database"}, "values": {"electron_mass_mₑ": 0.098, "electron_mass_in_the_lightest_direction_mₑ": 0.091, "electron_mass_in_the_heaviest_direction_mₑ": 0.11, "electron_density_of_states_mass_mₑ": 0.089, "effective_density_of_conduction_states_at_300_K_per_cm3": 6.6e+17, "hole_mass_mₑ": 0.55, "hole_mass_in_the_lightest_direction_mₑ": 0.3, "hole_mass_in_the_heaviest_direction_mₑ": 1.2, "hole_density_of_states_mass_mₑ": 0.63, "effective_density_of_valence_states_at_300_K_per_cm3": 1.3e+19}, "ground_state": {"method": "r²SCAN", "program": "dft", "energy_above_hull_meV_per_atom": 11, "magnetic_order": "none"}, "notes_on_the_results": {"notes": ["Electrons at 300 K, from the DFT code's levels in HSE06, with spin–orbit coupling. The sums are on a k-mesh of 77,760 points, which is filled where there are carriers. HSE06's levels were found at 108 distinct points, and give a gap of 0.58 eV. The electrons lie in one valley at Γ.", "Over all their valleys, the conductivity mass is 0.091 mₑ at 17° from the normal to the ab plane, 0.098 along b and 0.11 at 17° from a, with a harmonic mean of 0.098. The density-of-states mass is 0.089 mₑ, and so the complexity factor is 0.9, which is that mass over the conductivity mass's harmonic mean in all three directions, both unrounded, to the power 3/2. Among the calculated states within 0.1 eV of the edge, the next band lies at least 2.12 eV higher at the same wavevector.", "By our limits, HSE06 was made self-consistent on a thinned k-mesh here. In our tests such a mesh left light masses up to 7% off where the direct gap was under 0.8 eV.", "The least direct gap is only 0.59 eV. Light masses often go nearly as that gap, and then share HSE06's error in it. Their mean at 300 K can be well above the mass at the edge itself.", "Holes at 300 K, from the DFT code's levels in HSE06, with spin–orbit coupling. The sums are on a k-mesh of 40,320 points, which is filled where there are carriers. HSE06's levels were found at 1,098 distinct points, and give a gap of 0.58 eV. The holes lie in one valley at Γ.", "Over all their valleys, the conductivity mass is 0.30 mₑ at 11° from the normal to the bc plane, 0.82 along b and 1.20 at 11° from c, with a harmonic mean of 0.55. The density-of-states mass is 0.63 mₑ, and so the complexity factor is 1.2, which is that mass over the conductivity mass's harmonic mean in all three directions, both unrounded, to the power 3/2. Among the calculated states within 0.1 eV of the edge, the next band lies at least 0.03 eV lower at the same wavevector."], "on_the_method": {"known_error": "We have no test on so narrow a gap, and in our tests on 15 crystals without moments and with gaps over 1 eV, HSE06's electron masses were typically 10% from the measured ones, while holes' are less sure."}}, "run_times": {"this_property": ["HSE06 single point with band energies, 2 runs (8 atoms, 80 k-points): 19 s (bands at 3 k-points) and 2.0 min (bands at 5 k-points) on 16 vCPUs.", "HSE06 single point (8 atoms, 80 k-points): 37 s on 16 vCPUs (AMD EPYC 9R45).", "r²SCAN single point with band energies, 2 runs (8 atoms, 32 k-points, bands at 89 k-points): 26 s each on 4 vCPUs (AMD EPYC).", "HSE06+SOC single point with band energies, 122 runs (8 atoms, 45 k-points): from 3.4 min (bands at 10 k-points) to 6.2 min (bands at 11 k-points) on 16 vCPUs (AMD EPYC), summing to 9.6 h.", "Together these used 154 vCPU-hours."]}}